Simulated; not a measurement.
{"formula": "Sr2GeS4", "space_group": "P2_1/m", "property": "point defect", "of": {"defect": "Ge vacancy"}, "method": {"name": "r²SCAN+rVV10 supercell at one k-point, searched from several starting structures in PBEsol, corrected for its size, and set against HSE06's band edges", "program": "VASP 6.6.1, with our DFT code for the band edges and the permittivity, and pydefect 0.10.1 for the correction", "known_error": "This sort of defect wasn't checked systematically, but donors' levels deeper than 0.1 eV were 0.4 eV from measured ones on average, and anion vacancies' 0.6 eV; formation energies were 0.5 eV off for Schottky and Frenkel pairs, nearly all in halides, and a like calculation of neutral oxygen vacancies was 0.8 eV off."}, "notes": ["Charges from +2 to −4 were calculated, in a supercell of 56 atoms whose images lie 11.1 Å apart. There, at one mean-value k-point, away from Γ, VASP relaxed 48 defect structures with PBEsol, and then, with r²SCAN+rVV10, the best at each charge that the defect held. A relaxation stops, often at its first step in the second functional, once it is predicted to gain under 4 meV more in the first or 8 meV in the second, and that gain is counted. One that runs out of steps may have up to 50 meV left. The size correction (after Kumagai and Oba) uses a static permittivity taken as 9 to 129 by axis. In our DFT code's perturbation theory with r²SCAN a polar vibration is imaginary, at 44i cm⁻¹, so the crystal has no static permittivity of its own, and that vibration is taken as real and very soft.", "The remaining notes are on the crystal's structure and ground state.", "The gap in r²SCAN+rVV10 is typically 20 to 30% too narrow, by our tests."], "caution": "Some of these results are doubtful; see the notes after them.", "values": {"stable_charges": null, "transition_levels": null, "formation_energy_with_fermi_level_at_valence_band_top_eV": null, "formation_energy_with_fermi_level_in_mid_gap_eV": null}, "structure": {"cell": {"a": 6.69, "b": 6.666, "c": 8.205, "beta": 108.2}, "sites": [["Sr", "2e", 0.2213, 0.25, 0.0534], ["Sr", "2e", 0.2671, 0.25, 0.5676], ["Ge", "2e", 0.7745, 0.25, 0.2002], ["S", "2e", 0.5814, 0.25, 0.375], ["S", "2e", 0.5991, 0.25, 0.9236], ["S", "4f", 0.0048, 0.0048, 0.7395]], "relaxed_in": "r²SCAN+rVV10", "starting_structure": "a calculated one from the Materials Project"}, "ground_state": {"method": "r²SCAN+rVV10", "program": "our DFT code", "energy_above_hull_meV_per_atom": 0, "magnetic_order": "none"}, "notes_on_the_results": {"notes": ["By its imaginary polar vibration the perfect crystal would distort at 0 K, and these numbers are for the undistorted form.", "The band edges are HSE06's, by our DFT code, 3.4 eV apart. Aligned by the mean electrostatic potential, HSE06's valence-band top lies 0.38 eV below r²SCAN+rVV10's, and its conduction-band bottom 0.24 eV above r²SCAN+rVV10's, whose gap is 2.79 eV with the supercell's settings. Unless it is said below, a deep level stays put while those edges move, so its depth changes by that edge's shift.", "The defect's levels aren't settled, since the perfect crystal itself gains by the distortion that the defect sets off.", "What follows is what came out all the same, and none of it is settled. Started from the distortion around one of the defect's states, the perfect supercell falls by 0.22 eV in PBEsol, and each state's energy may hold a gain of that kind. As the Fermi level rises through the gap, the defect's charge goes from +2 to 0, then −2, then −4. (+2/0) lies 1.25 eV above the valence-band top and 2.16 eV below the conduction-band bottom. It takes more than one electron at once (negative U), and there the charge +1 lies 0.23 eV higher. (0/−2) lies 1.34 eV above the valence-band top and 2.07 eV below the conduction-band bottom. It takes more than one electron at once (negative U), and there the charge −1 lies 0.53 eV higher. (−2/−4) lies 2.33 eV above the valence-band top and 1.08 eV below the conduction-band bottom. It takes more than one electron at once (negative U), and there the charge −3 lies 0.15 eV higher.", "At a charge of −4, its 4 nearest S (at first 2.21 Å away) move about 0.25 Å outwards. At a charge of −2, its 4 nearest S (at first 2.21 Å away) move by up to 0.3 Å outwards and 0.5 Å inwards, and two S have formed a bond of 2.12 Å. At a charge of 0, one S atom nearby moves 1.8 Å towards the site, and then has 2 S at 2.07 Å. At a charge of +2, one S atom nearby moves 2.2 Å, into the empty site, and then has 3 S at 2.05 Å.", "Formation energy, not settled: 0.99 eV with the Fermi level in mid-gap (−0.77 eV at the valence-band top and −4.57 eV at the conduction-band bottom), under the conditions of growth that favour the defect most, with a chemical potential, counted from the element at 0 K, of −1.63 eV for Ge, in equilibrium with elemental S and solid SrS from the Materials Project. Under the conditions that favour it least, it costs 1.63 eV more. Where the energy is below zero, the defect would form until it had moved the Fermi level.", "At a charge of +2 the defect can capture an electron from the conduction-band bottom, which frees 1.93 eV. Its luminescence isn't settled, since its levels aren't, so these numbers are only for information. The atoms then move, by 5.3 amu^½ Å in mass-weighted distance, and give 1.32 eV to phonons, so the emission peaks at 0.61 eV. Of that relaxation, 0.37 eV is the correction for the cell's size, mostly for the ions' polarisation beyond it. The motion and its forces are only those within the cell. By the forces that set off that motion, the phonons' mean energy is 27 meV, and so the Huang–Rhys factor is 49. That makes the band 0.44 eV wide at half its height in the cold, and 0.64 eV at 300 K. The two states' parabolas cross 0.07 eV up, which is the classical barrier to capture without light. Any error in HSE06's gap passes into these energies. This capture is at the level (+2/+1), 1.48 eV above the valence-band top and 1.93 eV below the conduction-band bottom. That isn't among the levels above, since the state at a charge of +1 misses being stable by 0.23 eV where it comes nearest. In that state, with one unpaired electron and 85% of the atoms' spin on two S, one S atom nearby moves 2.0 Å, into the empty site, and then has 2 S at 2.04 Å.", "At a charge of 0 and −2 at least one starting structure didn't settle, or rearranged the whole cell, and is left out. At a charge of −2 or above, the vacancy's holes can bond the anions around it in many ways. So further starting structures brought those anions together, or moved one towards the empty site. The most promising new structures, if any, were also relaxed in r²SCAN+rVV10, and count where it finds them clearly lower. A still lower one isn't ruled out.", "At a charge of +2 it has in effect become S on Ge's site beside a vacancy of S. No barrier to that change was calculated, so a plain vacancy may persist, with other levels. Only the nearest neighbours are listed, so longer bonds may be left out."]}, "run_times": {"this_property": ["Our DFT code, r²SCAN single point (14 atoms, 24 k-points): 16 s on 4 vCPUs (Intel Xeon).", "Our DFT code, r²SCAN single point (14 atoms, 120 k-points): 7 s on 16 vCPUs (AMD EPYC).", "Our DFT code, r²SCAN single point with band energies (14 atoms, 24 k-points, bands at 76 k-points): 11 s on 16 vCPUs (AMD EPYC).", "Our DFT code, r²SCAN single point with band energies, 2 runs (14 atoms): 22 s (24 k-points, bands at 21 k-points) and 32 s (72 k-points, bands at 4 k-points) on 4 vCPUs (Intel Xeon).", "Our DFT code, HSE06 single point with band energies (14 atoms, 24 k-points, bands at 1 k-point): 96 s on 16 vCPUs (AMD EPYC).", "Our DFT code, r²SCAN DFPT Γ-point phonons, permittivity and Born charges with their ground state (14 atoms, 48 k-points, further k-points of its own for the field's response): 57 s on 16 vCPUs (AMD EPYC).", "pydefect, finite-size charge corrections, 45 runs: 2 to 4 s each on 4 vCPUs (AMD EPYC), summing to 2.3 min.", "Its runs, timed or not, include those on the perfect crystal, and any on an element, but not those behind its hull of competing phases."]}}